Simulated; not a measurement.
{"formula": "Ba2GeSb4S10", "space_group": "P4_2/mbc", "property": "point defect", "of": {"defect": "Fe on Sb's site", "site": ["Sb", "8h", 0.039, 0.845, 0]}, "method": {"name": "HSE06 supercell at one k-point, with the atoms held where r²SCAN+rVV10 left them after a search in PBEsol, and corrected for its size", "program": "VASP 6.6.1, with our DFT code for the band gap and the permittivities, and pydefect 0.10.1 for the correction", "known_error": "Twelve levels of V to Ni in five semiconductors, none an oxide or halide, lay 0.2 eV too near the valence band on average and up to 0.75."}, "notes": ["Charges from +3 to −3 were calculated, in a supercell of 68 atoms whose images lie 11.4 Å apart. There, at one mean-value k-point, away from Γ, VASP relaxed 38 defect structures with PBEsol, and then, with r²SCAN+rVV10, the best at each charge that the defect held. A relaxation stops, often at its first step in the second functional, once it is predicted to gain under 4 meV more in the first or 8 meV in the second, and that gain is counted. One that runs out of steps may have up to 50 meV left. The size correction (after Kumagai and Oba) uses a static permittivity of 18 to 26 by axis. Of two sites it is on the one that is lowest at a charge of −1, by 0.31 eV in PBEsol. Its other charges were started only there, and on another site its levels may differ.", "Only the nearest neighbours are listed, so longer bonds may be left out.", "The remaining notes are on the crystal's structure and ground state.", "The gap in r²SCAN+rVV10 is typically 20 to 30% too narrow, by our tests."], "caution": "Some of these results are doubtful; see the notes after them.", "structure": {"cell": {"a": 11.393, "c": 13.569}, "sites": [["Ba", "8g", 0.2334, 0.7334, 0.25], ["Ge", "4b", 0, 0, 0.25], ["Sb", "8h", 0.039, 0.845, 0], ["Sb", "8h", 0.1309, 0.4126, 0], ["S", "8h", 0.2306, 0.7437, 0], ["S", "16i", 0.0192, 0.1531, 0.3492], ["S", "16i", 0.021, 0.3185, 0.1335]], "relaxed_in": "r²SCAN+rVV10", "starting_structure": "a measured one from the Crystallography Open Database"}, "values": {"host_band_gap_eV": 1.85, "stable_charges": [0, -1, -3], "transition_levels": [{"charges": "0/-1", "above_valence_band_eV": 0.64, "below_conduction_band_eV": 1.22}, {"charges": "-1/-3", "above_valence_band_eV": 1.56, "below_conduction_band_eV": 0.3}]}, "ground_state": {"method": "r²SCAN+rVV10", "program": "our DFT code", "energy_above_hull_meV_per_atom": 0, "magnetic_order": "none"}, "notes_on_the_results": {"notes": ["VASP then ran HSE06 on five of the defect's structures and on the perfect cell, with the atoms held. Those are the states that were stable in r²SCAN or might become so, with any other spin that lay lowest in PBEsol but that neither of the two could hold, and the hybrid hasn't tested any other charge. The valence-band top is the perfect cell's highest level, moved by r²SCAN's step from its k-point to the true top, and the gap of 1.9 eV is HSE06's by our DFT code. These values leave out spin–orbit coupling, which hardly changes the ground state's gap.", "As the Fermi level rises through the gap, the defect's charge goes from 0 to −1, then −3. (0/−1) lies 0.64 eV above the valence-band top and 1.22 eV below the conduction-band bottom. (−1/−3) lies 1.56 eV above the valence-band top and 0.30 eV below the conduction-band bottom. It takes more than one electron at once (negative U), and there the charge −2 lies 0.27 eV higher. No positive state was found to be stable in the gap (though the crossing (+1/0) lies only 0.34 eV inside the valence band).", "Counting from the valence-band top, the study from r²SCAN+rVV10's energies, in the same gap, has (+1/0) at 0.02 eV; (0/−1) at 1.03 eV; (−1/−3) at 1.50 eV.", "At a charge of −1, with four unpaired electrons and 95% of the atoms' spin on one Fe, it has 5 S at 2.34 to 2.59 Å, where Sb had 5 S at 2.47 to 2.88 Å, and lies 0.4 Å off the site. At a charge of 0, with five unpaired electrons and 86% of the atoms' spin on one Fe, it has 5 S at 2.23 to 2.58 Å, where Sb had 5 S at 2.47 to 2.88 Å, and lies 0.5 Å off the site. At a charge of −3, with four unpaired electrons and 95% of the atoms' spin on one Fe, it has 5 S at 2.31 to 2.58 Å, where Sb had 5 S at 2.47 to 2.88 Å, and lies 0.4 Å off the site.", "Where Fe has a partly filled d or f shell, its levels are less sure, since its structures and spins come from semilocal functionals, and a hybrid too can misplace such a shell. That near the conduction-band bottom, and at so high a charge, (−1/−3) may not lie in the gap at all, given the error of the correction for the cell's size.", "In the study in r²SCAN, the last electron at a charge of −3 is bound hardly more deeply, if at all, than one that traps itself in the perfect crystal, which gains perhaps 0.22 eV with its self-interaction avoided. So it may belong or pass to the host, and that charge may not be stable."]}, "run_times": {"this_property": ["Our DFT code, r²SCAN single point, 2 runs (68 atoms): 13 s (8 k-points) and 27 s (36 k-points) on 16 vCPUs (AMD EPYC).", "Our DFT code, r²SCAN single point with band energies, 3 runs (68 atoms): from 19 s (8 k-points, bands at 3 k-points) to 44 s (8 k-points, bands at 21 k-points) on 16 vCPUs (AMD EPYC), summing to 94 s.", "Our DFT code, HSE06 single point (68 atoms, 2 k-points): 6.5 min on 32 vCPUs (AMD EPYC).", "Our DFT code, r²SCAN DFPT Γ-point phonons, permittivity and Born charges with their ground state (68 atoms, 3×3×3 k-mesh, further k-points of its own for the field's response): 12 min on 16 vCPUs (AMD EPYC).", "pydefect, finite-size charge corrections, 44 runs: 2 to 4 s each on 4 vCPUs, summing to 1.8 min.", "Its runs, timed or not, include those on the perfect crystal, and the semilocal search for the defect's structures."]}}